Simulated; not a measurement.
{"formula": "LuPO4", "space_group": "I4_1/amd", "property": "the elastic constants, and the bulk, shear and Young's moduli", "method": {"name": "small strains, starting from the crystal as relaxed in optB88-vdW", "program": "VASP 6.6.1", "run_in": "optB88-vdW", "as_run": ["VASP strained the relaxed crystal, in optB88-vdW."], "in_general": "The cell is strained slightly along each independent direction, its atoms are relaxed, and the elastic constants are read from the stresses, in the ground state's own method and magnetic order. The moduli are Hill's means for a dense polycrystal at 0 K. They say how a perfect crystal gives at first, and nothing of when it yields or breaks. Our DFT code, VASP or ABINIT gives the forces and stresses, and our own scripts fit the constants to them. Outside our DFT code they also relax the atoms, and they correct VASP's stress for its cutoff."}, "notes": ["VASP strained the relaxed crystal, in optB88-vdW."], "caution": "Some of these results are doubtful; see the notes after them.", "structure": {"origin_choice": 2, "cell": {"a": 6.826, "c": 6.003}, "sites": [["Lu", "4a", 0, 0.75, 0.125], ["P", "4b", 0, 0.25, 0.375], ["O", "16h", 0, 0.0731, 0.2125]], "relaxed_in": "optB88-vdW", "starting_structure": "a measured one from the Crystallography Open Database"}, "values": {"bulk_modulus_in_GPa": 156, "shear_modulus_in_GPa": 72, "Young's_modulus_in_GPa": 187}, "notes_on_the_results": {"notes": ["Elastic constants in GPa (atoms relaxed under strains of about 1%, x along a and y in the plane of a and b): C₁₁ = 294, C₁₂ = 31.9, C₁₃ = 102, C₃₃ = 374, C₄₄ = 81.8, C₆₆ = 22.4.", "A polycrystal, by Hill's mean: bulk modulus 156 GPa, shear modulus 71.8 GPa, Young's modulus 187 GPa, Poisson's ratio 0.30. The crystal is so anisotropic that the mean is only a rough guide, since Reuss's and Voigt's bounds put the shear modulus between 58.0 and 85.5 GPa."]}, "run_times": {"this_calculation": ["The learned potential PET-OMat, finite-difference Hessian to precondition DFT's relaxation, 4 runs (12 atoms): 9 to 10 s each on 4 vCPUs (Intel Xeon), summing to 37 s.", "VASP, optB88-vdW relaxation in a fixed cell for the elastic constants, 4 runs (12 atoms, 5×5×5 k-mesh): from 2.5 min (2 steps) to 4.2 min (3 steps) on 16 vCPUs (AMD EPYC), summing to 14 min.", "Together these used 3.8 vCPU-hours."]}}